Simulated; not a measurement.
{"formula": "ZnCO3", "space_group": "R-3c", "property": "relaxed structure and ground state", "method": {"name": "PBE", "program": "dft", "in_general": "The crystal is relaxed with density functional theory in a plane-wave PAW code, using PBE, a GGA functional, with spin. DFT starts from a learned potential's guess (PET-MAD or PET-OMat) where that lies near the starting structure, and from the starting structure too where the guess goes far. A few collinear magnetic orders are tried wherever a moment survives, and the relaxation keeps the starting symmetry unless such an order lowers it. All this is at 0 K, for perfectly ordered crystals, without zero-point energy, spin–orbit coupling, a Hubbard U or long-range dispersion forces."}, "values": {"volume_Å3_per_atom": 9.78, "density_g_per_cm3": 4.26, "formation_energy_eV_per_atom": -1.403, "band_gap_eV": 3.6, "least_direct_gap_eV": 4.54, "magnetic_order": "none"}, "structure": {"cell": {"a": 4.711, "c": 15.265}, "sites": [["Zn", "6b", 0, 0, 0], ["C", "6a", 0, 0, 0.25], ["O", "18e", 0.2748, 0, 0.25]], "relaxed_in": "PBE", "starting_structure": "a measured one from the Crystallography Open Database", "before_relaxation": {"space_group": "R-3c", "cell": {"a": 4.653, "c": 15.025}, "sites": [["Zn", "6b", 0, 0, 0], ["C", "6a", 0, 0, 0.25], ["O", "18e", 0.2764, 0, 0.25]]}}, "measured": ["Measured at an unlisted temperature: a = 4.653 Å and c = 15.025 Å (American Mineralogist 46, 1283, 1961; COD 9000099). The relaxed volume is 4.2% larger. In the measured cell, the relaxed fractional coordinates put every atom within 0.01 Å of its measured place."], "notes_on_the_results": {"notes": ["Relaxed ZnCO₃: space group R-3c, 10 atoms in the primitive cell, 9.78 Å³ per atom, 4.26 g/cm³", "Neighbours: Zn has 6 O at 2.14 Å [ZnO₆ octahedron]. C has 3 O at 1.29 Å. O has 1 C at 1.29 Å and 2 Zn at 2.14 Å. The shortest Zn–Zn distance is 3.72 Å.", "Formation energy: −1.403 eV per atom, from hcp Zn (space group P6_3/mmc), graphite (space group P6_3/mmc) and O₂ molecules.", "Magnetism: no moments survive from a start with parallel spins.", "Band gap (PBE): 3.60 eV, indirect, from the zone-boundary point k = (0, 0.5, 1) to a point near k = (0, 0, 0.91). The least direct gap is 4.54 eV, at a point near k = (0.02, 0, 0.49). Here k is in the reciprocal axes of the conventional cell."]}, "run_times": {"this_calculation": ["PBE single point, 2 runs (10 atoms): 2 s (432 k-points) and 3 s (100 k-points, spin-polarised) on 4 vCPUs (AMD EPYC).", "PBE relaxation (10 atoms, 100 k-points, 7 steps): 7 s on 4 vCPUs (AMD EPYC).", "PBE single point with band energies, 3 runs (10 atoms, 108 k-points): from 2 s (bands at 27 k-points) to 3 s (bands at 91 k-points) on 4 vCPUs (AMD EPYC), summing to 7 s.", "Together these used 76 vCPU-seconds."]}}